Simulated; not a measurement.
{"formula": "Mg2PdPt", "space_group": "I4/mmm", "property": "orbital make-up of the electronic states", "method": {"name": "r²SCAN, with Löwdin's projections of the states", "program": "our DFT code", "known_error": "In our tests on 61 crystals, our DFT code and VASP agreed within 0.05 eV on a centre and 1 point on a share nine times in ten, but another choice of orbitals often changes a share by 10 to 60% of itself, and typically moves a centre by 0.1 eV, or by 0.3 for an early metal's d and 0.7 for a metal's p."}, "notes": ["Our DFT code projects the states on free atoms' orbitals, made orthogonal by Löwdin's method, and our own script averages over energy, so counts and shares are approximate.", "A shell's centre is the mean energy of the middle 80% of its filled states, over all its element's atoms, and its marks are the means around their 10% and 90% points. Its count includes its share of the bonds, so a formally empty shell has one too.", "Energies are from the Fermi level, and states are counted down to −12 eV. A shell may have gaps between its marks, so its centre is a mean and needn't be a level. Weight in a distant band can pull a mark far out, and the centre too.", "Densities of states are of both spins, and are converged to about 5%, except beside narrow peaks and in dips. Those at the Fermi level are averaged over about 0.1 eV, so beside a steep edge they take in its tail.", "These states are calculated without spin–orbit coupling, which would split Pt 5d."], "caution": "Some of these results are doubtful; see the notes after them.", "structure": {"cell": {"a": 4.274, "c": 6.806}, "sites": [["Mg", "4d", 0, 0.5, 0.25], ["Pd", "2a", 0, 0, 0], ["Pt", "2b", 0, 0, 0.5]], "relaxed_in": "r²SCAN", "starting_structure": "a calculated one from the Open Quantum Materials Database"}, "values": {"filled_shells": {"Pd 4d": {"electrons_per_atom": 9.6, "centre_eV": -3.24, "lower_mark_eV": -4.7, "upper_mark_eV": -2.0}, "Pt 5d": {"electrons_per_atom": 9.4, "centre_eV": -3.34, "lower_mark_eV": -4.7, "upper_mark_eV": -2.0}}, "states_at_the_fermi_level_per_eV_per_atom": 0.23, "mean_states_per_eV_per_atom_in_ranges_from_the_fermi_level": {"−1.5 to 0 eV": 0.27, "−0.3 to 0 eV": 0.21, "0 to 0.3 eV": 0.25, "0 to 1.5 eV": 0.3}, "shares_at_the_fermi_level_percent": {"Pd 4d": 13, "Pt 5d": 12, "the rest": 75}, "states_at_the_fermi_level_per_eV_per_atom_of_its_element": {"Pd 4d": 0.12, "Pt 5d": 0.1}}, "ground_state": {"method": "r²SCAN", "program": "our DFT code", "energy_above_hull_meV_per_atom": 0, "magnetic_order": "none"}, "notes_on_the_results": {"notes": ["Within 1.5 eV of the Fermi level the density of states, per eV and atom and averaged over about 0.1 eV, is highest (0.45) at the lower end of that range. Within 1.5 eV of the Fermi level it is lowest (0.21) at −0.25 eV.", "The rest of the states lies in shells that aren't named, such as most elements' outer s, or in no orbital, as between the atoms. At the Fermi level it is so large that the named shells are a poor description. Most metals' empty p shells aren't projected on, so their neighbours' counts and shares take in part of that weight."]}, "run_times": {"this_property": ["Our DFT code, r²SCAN single point with density of states (4 atoms, 10×10×10 k-mesh, 19×19×19 k-mesh for the density of states): 20 s on 4 vCPUs (AMD EPYC)."]}}